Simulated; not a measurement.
{"material": "amorphous SiO₂/largely crystalline HfO₂ with an oxide layer of 50% B and 50% In", "family": "dipole layers between amorphous silica and largely crystalline hafnia", "design": {"dopant": "B", "codopant": "In", "share": 50}, "added_cations_1e14_per_cm2": {"B": 3.63, "In": 3.63}, "method": "Learned potentials made this structure. NEP89 quenched the two films, and PET-MAD relaxed them, and then, with every mass set to 25 u, melted the middle of the stack at 5000 K, held it at 3200 K for 4.5 ps, cooled it to 1400 K in 9 ps and then to 100 K, and relaxed it. r²SCAN at 500 eV (PAW, Γ point, dipole correction) then relaxed it for up to 12 steps, towards 0.12 eV/Å. Atoms tagged 0 stayed where the potentials put them, and those tagged 2 moved as one body. The undoped stacks' and crystalline oxides' values were calculated beforehand in the DFT code, with the same PAW files. A threshold shift is the vacuum step of a blank, which is the same stack with a layer of HfO₂, less this stack's.", "check_against_measurements": "This method missed its check: for six elements, differences between mean shifts were 0.32 V off, where 0.25 was allowed and predicting no change gives 0.44. That supports a large change's direction, and not its size. The other quantities are unchecked. No measured shift was compared for B. No measured shift was compared for In.", "limits": "There is no silicon channel, gate metal or fixed charge, and the layer was put at the interface by hand. The potentials have no explicit long-range electrostatics. PET-MAD's energies favour large dipoles more than r²SCAN's do, so it probably exaggerates differences between layers. The slab's free faces can set its gap. The melt's height is fixed by an assumed volume for each oxide, which the added thickness mostly repeats.", "note": "This is one small glass. Its step scatters from glass to glass by 0.6 to 1.2 V, depending on the layer, so only the mean of many is a prediction. A state's shares are as the DFT code divides it among the atoms, and another division would give other shares.", "zero_of_the_shifts": "The blank only adds HfO₂ to HfO₂, which should shift nothing, yet its vacuum step lies 0.26 ± 0.05 V from that of the stack with no layer, for an unknown cause. So the zero of these shifts is unsure by about that much, and those from the blank were mostly more negative than the measured ones. This layer's mean shift is negative from the blank and positive from the stack with no layer, so the calculation doesn't show which way it moves a threshold.", "threshold_shift_of_all_cells_V": {"mean": -0.071, "standard_error": 0.074, "cells": 126, "mean_from_the_stack_with_no_layer": 0.189}, "r2SCAN": {"vacuum_step_hafnia_less_silica_eV": -1.815, "slab_gap_eV": 3.694, "highest_filled_state_shares": {"O": 0.95, "Si": 0.0, "Hf": 0.05, "In": 0.0, "B": 0.0}, "lowest_empty_state_shares": {"O": 0.55, "Si": 0.02, "Hf": 0.1, "In": 0.31, "B": 0.02}, "threshold_shift_V": 0.463, "largest_force_left_eV_per_angstrom": 0.112, "dopants": {"B": {"effective_coordination_number": 2.97, "oxygen_bond_angstrom": 1.375, "share_of_its_oxygens_on_Si": 0.33, "share_of_its_oxygens_on_Hf": 0.5}, "In": {"effective_coordination_number": 4.51, "oxygen_bond_angstrom": 2.105, "share_of_its_oxygens_on_Si": 0.25, "share_of_its_oxygens_on_Hf": 0.69}}, "Si_O_Si_bridges": 43, "oxygens_on_one_Si": 10, "O_O_bonds": 0}, "structure_from_the_learned_potentials": {"cell_angstrom": [10.5, 10.5, 29.0], "elements": "O O O O Si O O Si O Si O Si O O O O O Si Si O O Si Si Si O Si O O O Si O O O Si Si O O O Si O Si O O Si O Si O O Si O O O O O Si O O O O O O Si O Si Si O O O Si O O Si O O Hf O O O O O Hf O Hf Hf O O O Hf Hf O Hf Hf O O Hf Hf O O O O O O O O O Hf O O Hf Hf O O O O O O O Hf O O O Hf Hf Hf O Hf Hf O O O Hf O O O Hf O O O Hf O Hf O Hf O O O O In O In O In O B In O B O B O O B O O", "tags": "11101010110011101010101001111111010100000111000000000001100111001111000111221212221211212222211111112212122121221211212111211122221221122111212211111111111111111111", "positions_angstrom": [[2.286, 5.142, 11.73], [7.916, 8.139, 9.957], [0.615, 2.474, 15.135], [5.884, 2.443, 5.651], [0.619, 0.881, 15.45], [0.564, 1.267, 5.566], [9.267, 9.068, 12.008], [8.22, 1.629, 8.451], [8.84, 5.854, 9.149], [5.351, 7.268, 12.046], [4.979, 0.571, 7.416], [3.121, 4.092, 7.834], [6.918, 7.761, 12.287], [0.745, 9.221, 10.241], [0.622, 0.47, 12.265], [8.508, 2.124, 5.411], [9.195, 6.47, 11.631], [9.2, 8.319, 6.028], [1.637, 8.308, 9.195], [8.0, 7.351, 5.422], [5.309, 0.471, 10.132], [5.835, 0.018, 8.669], [8.324, 7.848, 11.514], [1.862, 1.843, 8.928], [3.276, 1.653, 5.782], [4.512, 7.941, 9.129], [8.13, 1.924, 10.028], [2.924, 4.91, 9.24], [0.212, 4.6, 10.331], [1.685, 5.334, 10.225], [9.673, 0.15, 15.51], [1.357, 6.84, 9.802], [7.012, 6.582, 7.699], [9.212, 5.22, 10.57], [3.934, 6.487, 6.321], [3.162, 8.767, 9.5], [9.583, 1.3, 7.648], [5.411, 6.386, 5.626], [4.66, 1.943, 6.601], [0.157, 7.94, 5.379], [6.974, 6.236, 6.098], [1.17, 8.618, 12.977], [3.353, 2.073, 9.584], [7.341, 2.746, 11.211], [1.915, 0.639, 7.837], [9.534, 1.0, 6.044], [1.792, 3.168, 7.966], [2.84, 7.321, 5.462], [8.152, 7.243, 8.659], [7.395, 0.229, 8.263], [2.162, 9.77, 5.576], [4.149, 7.168, 7.762], [7.429, 4.682, 5.78], [3.195, 5.057, 6.546], [1.643, 8.293, 5.959], [3.259, 1.336, 11.877], [5.004, 7.119, 10.441], [9.048, 9.944, 5.777], [7.467, 2.858, 7.693], [8.039, 4.213, 11.081], [5.201, 5.852, 12.773], [4.421, 1.696, 10.723], [4.41, 3.12, 7.69], [1.981, 0.748, 6.191], [1.599, 1.61, 11.704], [0.943, 1.678, 10.192], [5.689, 8.925, 8.671], [1.305, 3.038, 12.358], [7.337, 3.072, 6.085], [9.196, 7.953, 7.631], [1.437, 8.235, 7.556], [0.339, 9.434, 11.822], [1.244, 0.892, 16.966], [0.58, 8.491, 19.989], [2.203, 0.558, 23.193], [0.45, 6.956, 23.617], [2.445, 6.682, 18.383], [2.206, 9.804, 21.609], [1.8, 3.814, 17.89], [5.704, 9.812, 21.605], [9.202, 0.559, 23.191], [5.703, 7.285, 21.806], [9.322, 9.491, 19.504], [5.703, 0.562, 23.19], [7.461, 3.206, 19.921], [5.109, 2.694, 14.274], [5.703, 2.035, 21.8], [6.476, 6.908, 16.842], [7.454, 8.398, 22.089], [7.454, 4.516, 23.562], [5.702, 5.811, 23.194], [0.454, 3.144, 22.091], [3.954, 4.515, 23.566], [0.401, 3.507, 20.013], [5.788, 9.52, 19.381], [0.678, 2.05, 18.526], [4.456, 8.466, 12.7], [3.022, 9.306, 17.622], [4.49, 0.605, 15.314], [5.652, 2.744, 11.091], [0.453, 4.514, 23.562], [9.204, 7.28, 21.796], [8.088, 0.206, 18.427], [7.456, 6.958, 23.616], [6.394, 8.779, 17.603], [7.454, 3.148, 22.088], [2.203, 7.277, 21.803], [7.4, 1.412, 16.323], [3.952, 8.396, 22.093], [9.005, 4.378, 19.39], [7.453, 9.766, 23.564], [0.452, 9.764, 23.56], [9.271, 2.867, 18.09], [2.203, 2.027, 21.802], [7.5, 8.612, 20.021], [8.184, 7.57, 15.95], [3.951, 6.957, 23.621], [3.064, 7.408, 16.606], [9.204, 2.03, 21.802], [6.062, 5.025, 15.9], [5.295, 5.713, 17.99], [1.721, 5.193, 19.354], [3.952, 3.148, 22.091], [9.652, 6.71, 17.125], [9.648, 8.683, 17.666], [2.158, 9.704, 19.466], [2.202, 5.808, 23.195], [5.702, 4.563, 21.607], [3.952, 1.707, 23.617], [3.954, 9.765, 23.566], [1.685, 4.101, 15.784], [7.452, 1.709, 23.615], [9.2, 9.808, 21.606], [1.596, 10.391, 14.584], [7.096, 2.048, 18.194], [9.204, 4.557, 21.605], [0.453, 1.705, 23.62], [10.431, 5.89, 18.984], [8.152, 9.817, 16.435], [3.993, 8.817, 19.979], [9.203, 5.81, 23.188], [8.116, 5.724, 17.961], [0.454, 8.393, 22.088], [2.205, 4.556, 21.61], [3.219, 5.494, 15.939], [5.442, 0.816, 18.597], [2.592, 1.183, 19.134], [3.567, 0.868, 17.299], [7.026, 9.951, 14.684], [4.571, 4.879, 14.379], [0.204, 0.461, 19.574], [6.986, 1.572, 14.352], [4.893, 7.686, 15.743], [1.55, 9.043, 14.23], [5.136, 9.276, 14.377], [0.332, 5.551, 16.067], [5.611, 4.631, 17.202], [7.731, 2.081, 12.613], [2.046, 4.153, 12.63], [5.706, 3.353, 17.591], [1.95, 8.123, 15.158], [4.288, 1.981, 15.098], [3.378, 2.554, 15.94], [2.564, 4.264, 13.88]]}, "structure_after_r2SCAN": {"cell_angstrom": [10.5, 10.5, 29.0], "elements": "O O O O Si O O Si O Si O Si O O O O O Si Si O O Si Si Si O Si O O O Si O O O Si Si O O O Si O Si O O Si O Si O O Si O O O O O Si O O O O O O Si O Si Si O O O Si O O Si O O Hf O O O O O Hf O Hf Hf O O O Hf Hf O Hf Hf O O Hf Hf O O O O O O O O O Hf O O Hf Hf O O O O O O O Hf O O O Hf Hf Hf O Hf Hf O O O Hf O O O Hf O O O Hf O Hf O Hf O O O O In O In O In O B In O B O B O O B O O", "tags": "11101010110011101010101001111111010100000111000000000001100111001111000111221212221211212222211111112212122121221211212111211122221221122111212211111111111111111111", "positions_angstrom": [[2.337, 5.162, 11.729], [7.949, 8.146, 9.964], [0.943, 2.299, 15.075], [5.884, 2.443, 5.651], [0.963, 0.71, 15.394], [0.564, 1.267, 5.566], [9.339, 9.059, 12.032], [8.22, 1.629, 8.451], [8.857, 5.864, 9.152], [5.416, 7.2, 12.01], [4.979, 0.571, 7.416], [3.121, 4.092, 7.834], [6.951, 7.815, 12.288], [0.782, 9.234, 10.245], [0.703, 0.444, 12.316], [8.508, 2.124, 5.411], [9.205, 6.47, 11.641], [9.2, 8.319, 6.028], [1.656, 8.314, 9.192], [8.0, 7.351, 5.422], [5.319, 0.468, 10.134], [5.835, 0.018, 8.669], [8.374, 7.867, 11.517], [1.862, 1.843, 8.928], [3.276, 1.653, 5.782], [4.532, 7.932, 9.123], [8.161, 1.932, 10.018], [2.925, 4.906, 9.239], [0.232, 4.614, 10.347], [1.702, 5.346, 10.235], [10.038, -0.061, 15.446], [1.37, 6.848, 9.803], [7.012, 6.582, 7.699], [9.229, 5.227, 10.572], [3.934, 6.487, 6.321], [3.187, 8.754, 9.508], [9.583, 1.3, 7.648], [5.411, 6.386, 5.626], [4.66, 1.943, 6.601], [0.157, 7.94, 5.379], [6.974, 6.236, 6.098], [1.273, 8.543, 12.937], [3.363, 2.07, 9.582], [7.379, 2.748, 11.2], [1.915, 0.639, 7.837], [9.534, 1.0, 6.044], [1.792, 3.168, 7.966], [2.84, 7.321, 5.462], [8.152, 7.243, 8.659], [7.395, 0.229, 8.263], [2.162, 9.77, 5.576], [4.149, 7.168, 7.762], [7.429, 4.682, 5.78], [3.195, 5.057, 6.546], [1.643, 8.293, 5.959], [3.3, 1.342, 11.88], [5.049, 7.093, 10.415], [9.048, 9.944, 5.777], [7.467, 2.858, 7.693], [8.052, 4.224, 11.07], [5.391, 5.749, 12.675], [4.443, 1.706, 10.718], [4.41, 3.12, 7.69], [1.981, 0.748, 6.191], [1.64, 1.601, 11.714], [0.964, 1.653, 10.207], [5.702, 8.924, 8.672], [1.363, 3.055, 12.321], [7.337, 3.072, 6.085], [9.196, 7.953, 7.631], [1.437, 8.235, 7.556], [0.416, 9.412, 11.839], [1.579, 0.726, 16.915], [0.966, 8.329, 19.934], [2.593, 0.417, 23.143], [0.84, 6.816, 23.567], [2.808, 6.505, 18.268], [2.596, 9.664, 21.559], [2.157, 3.658, 17.815], [6.094, 9.671, 21.555], [9.592, 0.418, 23.141], [6.093, 7.144, 21.756], [9.704, 9.33, 19.448], [6.093, 0.421, 23.139], [7.846, 3.039, 19.864], [5.405, 2.56, 14.213], [6.093, 1.894, 21.749], [6.825, 6.74, 16.747], [7.844, 8.258, 22.039], [7.844, 4.375, 23.512], [6.093, 5.67, 23.144], [0.845, 3.003, 22.041], [4.344, 4.374, 23.516], [0.784, 3.361, 19.956], [6.176, 9.352, 19.325], [1.059, 1.893, 18.481], [4.498, 8.332, 12.747], [3.366, 9.137, 17.547], [4.863, 0.469, 15.26], [5.69, 2.74, 11.082], [0.843, 4.373, 23.512], [9.594, 7.139, 21.746], [8.451, 0.041, 18.386], [7.846, 6.818, 23.566], [6.751, 8.589, 17.558], [7.844, 3.008, 22.038], [2.593, 7.136, 21.753], [7.792, 1.235, 16.277], [4.342, 8.256, 22.043], [9.377, 4.22, 19.314], [7.844, 9.625, 23.514], [0.842, 9.623, 23.51], [9.655, 2.706, 18.035], [2.593, 1.886, 21.751], [7.889, 8.454, 19.976], [8.53, 7.413, 15.871], [4.341, 6.816, 23.571], [3.366, 7.26, 16.474], [9.594, 1.889, 21.751], [6.388, 4.868, 15.801], [5.691, 5.525, 17.926], [2.086, 5.04, 19.268], [4.343, 3.007, 22.041], [9.998, 6.54, 17.04], [9.99, 8.506, 17.62], [2.533, 9.548, 19.415], [2.593, 5.667, 23.144], [6.093, 4.422, 21.557], [4.343, 1.566, 23.567], [4.345, 9.625, 23.516], [2.023, 3.926, 15.708], [7.842, 1.568, 23.564], [9.591, 9.667, 21.556], [1.96, 10.247, 14.519], [7.458, 1.884, 18.141], [9.594, 4.416, 21.555], [0.843, 1.564, 23.57], [10.797, 5.728, 18.896], [8.51, 9.642, 16.384], [4.375, 8.673, 19.92], [9.593, 5.669, 23.138], [8.48, 5.549, 17.875], [0.844, 8.253, 22.038], [2.596, 4.415, 21.56], [3.553, 5.337, 15.838], [5.818, 0.64, 18.53], [2.971, 1.024, 19.067], [3.923, 0.687, 17.228], [7.355, 9.796, 14.645], [4.883, 4.699, 14.282], [0.589, 0.297, 19.526], [7.281, 1.424, 14.336], [5.22, 7.541, 15.684], [1.791, 8.908, 14.162], [5.483, 9.117, 14.298], [0.67, 5.363, 15.999], [5.978, 4.458, 17.112], [7.832, 2.079, 12.577], [2.184, 4.117, 12.587], [6.089, 3.172, 17.488], [2.167, 7.955, 15.076], [4.6, 1.836, 15.037], [3.683, 2.385, 15.883], [2.849, 4.112, 13.777]]}, "run_times": ["melt and quench of 2 cells with the learned potential PET-MAD, 64 runs (164 atoms): 2,041 to 6,182 s each on 4 vCPUs (AMD EPYC, Intel Xeon).", "r²SCAN relaxation, 128 runs (164 atoms): 115 to 1,090 s each on 16 vCPUs (AMD EPYC, Intel Xeon).", "HSE06 single point, 4 runs (164 atoms): 442 to 849 s each on 16 vCPUs (AMD EPYC, Intel Xeon)."]}